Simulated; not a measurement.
{"formula": "Ga4SnSe7", "space_group": "Pc", "property": "relaxed structure and ground state", "method": {"name": "AM05", "program": "VASP 6.6.1", "in_general": "The crystal is relaxed with density functional theory in VASP, a plane-wave PAW code, using AM05, a GGA functional, with spin. DFT starts from a learned potential's guess (PET-MAD or PET-OMat) where that lies near the starting structure, and from the starting structure too where the guess goes far. A few collinear magnetic orders are tried wherever a moment survives, and the relaxation keeps the starting symmetry unless such an order lowers it. All this is at 0 K, for perfectly ordered crystals, without zero-point energy, spin–orbit coupling, a Hubbard U or long-range dispersion forces. VASP gives the energies, forces and stresses, and our own optimiser moves the atoms and the cell, with the stress corrected for the finite cutoff."}, "values": {"volume_Å3_per_atom": 27.01, "density_g_per_cm3": 4.87, "formation_energy_eV_per_atom": -0.564, "band_gap_eV": 1.65, "least_direct_gap_eV": 1.71, "magnetic_order": "none"}, "structure": {"cell": {"a": 7.62, "b": 6.742, "c": 13.15, "beta": 106.34}, "sites": [["Ga", "2a", 0, 0.0579, 0], ["Ga", "2a", 0.2474, 0.4268, 0.5033], ["Ga", "2a", 0.3668, 0.2437, 0.2379], ["Ga", "2a", 0.4996, 0.0683, 0.0006], ["Sn", "2a", 0.8369, 0.3531, 0.1909], ["Se", "2a", 0.0881, 0.0534, 0.1921], ["Se", "2a", 0.21, 0.2408, 0.9214], ["Se", "2a", 0.3806, 0.4208, 0.6891], ["Se", "2a", 0.4829, 0.269, 0.4329], ["Se", "2a", 0.6011, 0.0424, 0.1929], ["Se", "2a", 0.7294, 0.2639, 0.9555], ["Se", "2a", 0.9532, 0.275, 0.4327]], "relaxed_in": "AM05", "starting_structure": "a measured one from the Crystallography Open Database", "before_relaxation": {"space_group": "Pc", "cell": {"a": 7.577, "b": 6.666, "c": 13.023, "beta": 106.68}, "sites": [["Ga", "2a", 0, 0.0616, 0], ["Ga", "2a", 0.2491, 0.4235, 0.5075], ["Ga", "2a", 0.3723, 0.2482, 0.2421], ["Ga", "2a", 0.5039, 0.0732, 0.0023], ["Sn", "2a", 0.8464, 0.3718, 0.1912], ["Se", "2a", 0.09, 0.0601, 0.1941], ["Se", "2a", 0.2121, 0.2449, 0.9241], ["Se", "2a", 0.3688, 0.412, 0.6948], ["Se", "2a", 0.4854, 0.2689, 0.439], ["Se", "2a", 0.6092, 0.056, 0.1958], ["Se", "2a", 0.7288, 0.2666, 0.9505], ["Se", "2a", 0.9546, 0.2755, 0.4351]]}}, "measured": ["Measured at an unlisted temperature: a = 7.577 Å, b = 6.666 Å, c = 13.023 Å and β = 106.68° (Luo et al., Chemistry of Materials, 2014; COD 4001921). The relaxed volume is 2.9% larger. In the measured cell, the relaxed fractional coordinates put every atom within 0.15 Å of its measured place."], "notes_on_the_results": {"notes": ["Relaxed Ga₄SnSe₇: space group Pc, 24 atoms in the primitive cell, 27.01 Å³ per atom, 4.87 g/cm³", "Neighbours: Ga1, Ga2, Ga3 and Ga4 have 4 Se at 2.36 to 2.48 Å [GaSe₄ tetrahedron, angles 101 to 123°]. Sn has 4 Se at 2.76 to 3.10 Å [SnSe₄, all to one side, with angles of 81 to 159°]. Se1, Se5 and Se6 have 2 Ga at 2.40 to 2.44 Å (100 to 105° apart) and 1 Sn at 2.76 to 3.03 Å. Se2 and Se4 have 3 Ga at 2.43 to 2.48 Å. Se3 has 2 Ga at 2.36 and 2.37 Å (103° apart). Se7 has 2 Ga at 2.40 Å (103° apart) and 1 Sn at 3.10 Å. The shortest Ga–Sn distance is 3.60 Å and Ga–Ga 3.70 Å.", "Formation energy: −0.564 eV per atom, from α-Ga (space group Cmce), grey Sn (space group Fd-3m) and trigonal Se (space group P3_121).", "Magnetism: no moments survive from a start with parallel spins.", "Band gap (AM05): 1.65 eV, indirect, from a point near k = (0.38, 0, −0.19) to Γ. The least direct gap is 1.71 eV, at Γ. Here k is in the reciprocal axes of the conventional cell."]}, "run_times": {"this_calculation": ["The learned potential PET-MAD, first guess at the structure, which DFT may not use (24 atoms): 11 s on 4 vCPUs (AMD EPYC).", "VASP, AM05 single point, 2 runs (24 atoms): 1.9 min (36 k-points) and 2.1 min (12 k-points, spin-polarised, light settings) on 32 vCPUs (AMD EPYC).", "The learned potential PET-OMat, finite-difference Hessian to precondition DFT's relaxation (24 atoms): 10 s on 4 vCPUs (AMD EPYC).", "VASP, AM05 relaxation (24 atoms, 12 k-points, 4 steps): 2.9 min on 32 vCPUs (AMD EPYC).", "VASP, AM05 single point with band energies (24 atoms, 18 k-points, bands at 101 k-points): 10 min on 32 vCPUs (AMD EPYC).", "Together these used 9.0 vCPU-hours."]}}